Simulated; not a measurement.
{"material": "Cu(001) on WB(112) (α-MoB structure)", "family": "metal films on borides", "design": {"metal": "Cu(001)", "substrate": "WB(112)"}, "interface": "Cu(001) on WB(112) (α-MoB structure)", "metal_structure": "fcc", "model": "A clean film on a clean face, at 0 K. It is strained to a common cell with at least six of its atoms to a layer, and never to a smaller one or a multiple of that, even where the two lattices match, so it usually meets the face at many different sites. The work of adhesion is the work to part them, or twice the metal's surface energy if that is less. The contact angle follows from it by the Young–Dupré equation.", "method": "r²SCAN+rVV10 with PAW at 450 eV, in the DFT code. The learned potential PET-MAD searched for the face's reconstruction and the film's placing, and DFT relaxed the lowest that it found, with the ceramic's lower half held and the film's outer layers rigid. There is no dipole correction. Each material's crystal and surface energy, and an insulator's band edges, were calculated once beforehand, and aren't among this design's timed runs.", "check_against_measurements": {"summary": "The work of adhesion was compared with published wetting, mostly read at second hand (Samsonov 1973, Passerone 2006 and 2007, and others). Nearly all is of liquid drops, whose works were divided by 0.78, the median ratio of the liquids' measured tensions to the calculated surface energies. On 18 pairs, changes were 1.21 J/m² off, against 1.36 for predicting none. All 18 were calculated to wet fully, though 13 were measured at over 90°, perhaps on oxidised faces. Each value is then twice the metal's surface energy, whatever the substrate. With one disputed pair, Cu on TiB₂, the method is no better than predicting no change. The height is unchecked. Those pairs are all on TiB₂, ZrB₂ and HfB₂, so the other borides are unchecked, as are films of Sb, Bi and compounds.", "properties": {"work of adhesion": {"bar": "missed, with an error in a change of 1.21 J/m² where at most 0.45 was allowed, and 55% of signs right where 80% were needed", "least_change_taken_as_resolved": "1.3 J/m²"}}}, "known_limit": "The work to part is the strained film's, while the metal's surface energy is the unstrained one. The contact angle, the cap on the work of adhesion and any interface energy therefore mix the two, and may be biased where the strain changes the film's area by over 5%, as it does in this cell. The size of that bias wasn't calculated.", "work_of_adhesion_J_per_m2": 3.64, "work_to_part_J_per_m2": 3.64, "work_to_part_before_sides_relax_J_per_m2": 4.13, "work_to_part_by_PET_MAD_J_per_m2": 3.04, "given_back_as_sides_relax_J_per_m2": {"film": 0.24, "ceramic": 0.25}, "contact_angle_degrees": 37, "metal_surface_energy_J_per_m2": 2.02, "ceramic_surface_energy_mean_of_both_faces_J_per_m2": 2.81, "first_layer_above_highest_ceramic_atom_angstrom": 1.61, "first_layer_to_nearest_ceramic_atom": {"Cu–B": {"least_angstrom": 2.05, "mean_angstrom": 2.27, "film_atoms": 13, "film_atoms_near_the_least": 9, "near_means_within_angstrom": 0.35}, "Cu–W": {"least_angstrom": 2.48, "mean_angstrom": 2.64, "film_atoms": 13, "film_atoms_near_the_least": 13, "near_means_within_angstrom": 0.35}}, "in_the_top_angstrom_of_a_cell_of_the_bare_face": "4 B and 4 W", "area_angstrom2": 77.0, "film_principal_strains": [-0.0268, -0.0396], "angle_as_laid_between_film_shortest_in_plane_bond_and_face_shortest_repeat_degrees": 33.3, "k_mesh": [3, 3, 1], "crystals": ["WB is indexed in I41/amd, with a = 3.124 Å, c = 16.869 Å, as DFT relaxed it. It started from the Crystallography Open Database's entry 9008954, which PET-MAD relaxed first."], "structure_relaxed_by_PET_MAD": {"cell_angstrom": [[0.0, 8.719, 0.0], [-8.835, 0.0, 0.0], [0.0, 0.0, 25.591]], "elements": ["B", "B", "B", "B", "W", "W", "W", "W", "W", "W", "W", "W", "B", "B", "B", "B", "B", "B", "B", "B", "W", "W", "W", "W", "W", "W", "W", "W", "B", "B", "B", "B", "B", "B", "B", "B", "W", "W", "W", "W", "W", "W", "W", "W", "B", "B", "B", "B", "B", "B", "B", "B", "W", "W", "W", "W", "W", "W", "W", "W", "B", "B", "B", "B", "Cu", "Cu", "Cu", "Cu", "Cu", "Cu", "Cu", "Cu", "Cu", "Cu", "Cu", "Cu", "Cu", "Cu", "Cu", "Cu", "Cu", "Cu", "Cu", "Cu", "Cu", "Cu", "Cu", "Cu", "Cu", "Cu", "Cu", "Cu", "Cu", "Cu", "Cu", "Cu", "Cu", "Cu", "Cu", "Cu", "Cu", "Cu", "Cu", "Cu", "Cu", "Cu", "Cu", "Cu", "Cu", "Cu", "Cu", "Cu", "Cu", "Cu", "Cu", "Cu"], "positions_angstrom": [[-1.116, 6.413, 5.5], [-5.533, 6.413, 5.5], [-4.404, 2.053, 5.5], [-8.822, 2.053, 5.5], [-2.214, 2.634, 5.838], [-6.631, 2.634, 5.838], [-3.307, 6.994, 5.838], [-7.725, 6.994, 5.838], [-1.119, 0.02, 6.148], [-5.537, 0.02, 6.148], [-4.402, 4.379, 6.148], [-8.819, 4.379, 6.148], [-2.165, 5.002, 5.744], [-6.582, 5.002, 5.744], [-3.356, 0.642, 5.743], [-7.773, 0.642, 5.743], [-3.326, 5.796, 7.663], [-7.744, 5.796, 7.663], [-2.195, 1.437, 7.663], [-6.613, 1.437, 7.663], [-4.392, 2.096, 7.854], [-8.81, 2.096, 7.854], [-1.129, 6.456, 7.854], [-5.547, 6.456, 7.854], [-3.313, 8.185, 8.246], [-7.73, 8.185, 8.246], [-2.209, 3.826, 8.246], [-6.626, 3.826, 8.246], [-4.417, 4.491, 8.42], [0.0, 4.491, 8.42], [-1.104, 0.132, 8.42], [-5.522, 0.132, 8.42], [-1.112, 5.246, 9.814], [-5.537, 5.245, 9.807], [-4.404, 0.875, 9.809], [0.01, 0.886, 9.812], [-2.191, 1.556, 9.958], [-6.611, 1.562, 9.964], [-3.33, 5.927, 9.961], [-7.744, 5.922, 9.967], [-1.118, 7.645, 10.387], [-5.548, 7.651, 10.408], [-4.4, 3.286, 10.363], [-8.814, 3.295, 10.385], [-2.202, 3.971, 10.567], [-6.625, 3.971, 10.567], [-3.314, 8.314, 10.586], [-7.741, 8.333, 10.582], [-3.333, 4.688, 11.995], [-7.742, 4.709, 12.123], [-2.198, 0.338, 12.098], [-6.612, 0.322, 12.048], [-4.382, 1.014, 12.088], [-8.83, 1.051, 12.092], [-1.122, 5.38, 12.104], [-5.544, 5.381, 12.081], [-3.314, 7.053, 12.447], [-7.781, 7.104, 12.449], [-2.216, 2.734, 12.403], [-6.573, 2.724, 12.41], [-4.393, 3.398, 12.686], [-8.778, 3.356, 12.749], [-1.147, 7.768, 12.745], [-5.547, 7.684, 12.813], [-15.006, 9.372, 14.157], [-16.768, 10.922, 14.541], [-8.864, 8.584, 14.53], [-10.877, 9.852, 14.414], [-13.059, 11.062, 14.465], [-14.886, 12.762, 14.565], [-17.039, 13.893, 14.327], [-9.908, 12.2, 14.587], [-11.962, 13.398, 14.139], [-13.715, 14.914, 14.561], [-15.767, 7.209, 14.805], [-10.4, 15.359, 14.498], [-12.768, 8.396, 14.56], [-14.135, 7.731, 16.519], [-16.196, 9.06, 16.431], [-8.699, 6.957, 16.435], [-10.732, 8.34, 16.387], [-12.76, 9.726, 16.515], [-14.825, 11.03, 16.337], [-16.884, 12.418, 16.435], [-9.411, 10.366, 16.424], [-11.432, 11.694, 16.375], [-13.371, 13.046, 16.415], [-15.434, 14.317, 16.482], [-10.108, 13.743, 16.429], [-12.095, 15.098, 16.363], [-14.472, 9.366, 18.31], [-16.511, 10.707, 18.31], [-9.035, 8.695, 18.31], [-11.074, 10.036, 18.31], [-13.113, 11.378, 18.31], [-15.152, 12.719, 18.31], [-17.19, 14.06, 18.31], [-9.715, 12.048, 18.31], [-11.754, 13.39, 18.31], [-13.792, 14.731, 18.31], [-15.831, 7.354, 18.31], [-10.394, 15.402, 18.31], [-12.433, 8.024, 18.31], [-14.132, 7.689, 20.091], [-16.171, 9.03, 20.091], [-8.695, 7.018, 20.091], [-10.734, 8.36, 20.091], [-12.773, 9.701, 20.091], [-14.812, 11.042, 20.091], [-16.851, 12.384, 20.091], [-9.375, 10.372, 20.091], [-11.414, 11.713, 20.091], [-13.453, 13.054, 20.091], [-15.491, 14.396, 20.091], [-10.055, 13.725, 20.091], [-12.093, 15.066, 20.091]]}, "structure_relaxed_by_DFT": {"cell_angstrom": [[0.0, 8.719, 0.0], [-8.835, 0.0, 0.0], [0.0, 0.0, 25.591]], "elements": ["B", "B", "B", "B", "W", "W", "W", "W", "W", "W", "W", "W", "B", "B", "B", "B", "B", "B", "B", "B", "W", "W", "W", "W", "W", "W", "W", "W", "B", "B", "B", "B", "B", "B", "B", "B", "W", "W", "W", "W", "W", "W", "W", "W", "B", "B", "B", "B", "B", "B", "B", "B", "W", "W", "W", "W", "W", "W", "W", "W", "B", "B", "B", "B", "Cu", "Cu", "Cu", "Cu", "Cu", "Cu", "Cu", "Cu", "Cu", "Cu", "Cu", "Cu", "Cu", "Cu", "Cu", "Cu", "Cu", "Cu", "Cu", "Cu", "Cu", "Cu", "Cu", "Cu", "Cu", "Cu", "Cu", "Cu", "Cu", "Cu", "Cu", "Cu", "Cu", "Cu", "Cu", "Cu", "Cu", "Cu", "Cu", "Cu", "Cu", "Cu", "Cu", "Cu", "Cu", "Cu", "Cu", "Cu", "Cu", "Cu", "Cu", "Cu"], "positions_angstrom": [[-1.116, 6.413, 5.5], [-5.533, 6.413, 5.5], [-4.404, 2.053, 5.5], [-8.822, 2.053, 5.5], [-2.214, 2.634, 5.838], [-6.631, 2.634, 5.838], [-3.307, 6.994, 5.838], [-7.725, 6.994, 5.838], [-1.119, 0.02, 6.148], [-5.537, 0.02, 6.148], [-4.402, 4.379, 6.148], [-8.819, 4.379, 6.148], [-2.165, 5.002, 5.744], [-6.582, 5.002, 5.744], [-3.356, 0.642, 5.743], [-7.773, 0.642, 5.743], [-3.326, 5.796, 7.663], [-7.744, 5.796, 7.663], [-2.195, 1.437, 7.663], [-6.613, 1.437, 7.663], [-4.392, 2.096, 7.854], [-8.81, 2.096, 7.854], [-1.129, 6.456, 7.854], [-5.547, 6.456, 7.854], [-3.313, 8.185, 8.246], [-7.73, 8.185, 8.246], [-2.209, 3.826, 8.246], [-6.626, 3.826, 8.246], [-4.417, 4.491, 8.42], [0.0, 4.491, 8.42], [-1.104, 0.132, 8.42], [-5.522, 0.132, 8.42], [-1.111, 5.248, 9.808], [-5.535, 5.243, 9.789], [-4.404, 0.878, 9.798], [0.008, 0.881, 9.798], [-2.195, 1.553, 9.952], [-6.612, 1.555, 9.946], [-3.334, 5.923, 9.946], [-7.742, 5.918, 9.953], [-1.122, 7.634, 10.392], [-5.541, 7.64, 10.412], [-4.405, 3.272, 10.365], [-8.819, 3.284, 10.393], [-2.211, 3.961, 10.543], [-6.632, 3.949, 10.532], [-3.309, 8.307, 10.557], [-7.733, 8.319, 10.558], [-3.328, 4.686, 12.01], [-7.734, 4.697, 12.124], [-2.202, 0.336, 12.133], [-6.616, 0.314, 12.048], [-4.396, 1.007, 12.06], [-8.836, 1.033, 12.055], [-1.109, 5.367, 12.08], [-5.533, 5.359, 12.035], [-3.312, 7.052, 12.422], [-7.779, 7.09, 12.428], [-2.216, 2.731, 12.394], [-6.588, 2.718, 12.393], [-4.406, 3.39, 12.69], [-8.788, 3.341, 12.752], [-1.136, 7.744, 12.746], [-5.54, 7.674, 12.83], [-14.982, 9.397, 14.176], [-16.799, 10.919, 14.49], [-8.872, 8.578, 14.483], [-10.86, 9.896, 14.43], [-13.047, 11.053, 14.436], [-14.858, 12.784, 14.5], [-17.029, 13.897, 14.305], [-9.91, 12.248, 14.556], [-11.988, 13.383, 14.166], [-13.725, 14.95, 14.49], [-15.767, 7.223, 14.758], [-10.416, 15.341, 14.474], [-12.733, 8.412, 14.512], [-14.142, 7.743, 16.466], [-16.199, 9.062, 16.393], [-8.69, 6.952, 16.385], [-10.723, 8.339, 16.361], [-12.768, 9.724, 16.473], [-14.832, 11.042, 16.284], [-16.884, 12.426, 16.393], [-9.402, 10.372, 16.393], [-11.43, 11.694, 16.331], [-13.373, 13.052, 16.371], [-15.43, 14.324, 16.427], [-10.116, 13.75, 16.403], [-12.114, 15.108, 16.308], [-14.475, 9.368, 18.255], [-16.514, 10.709, 18.255], [-9.038, 8.697, 18.255], [-11.077, 10.039, 18.255], [-13.116, 11.38, 18.255], [-15.154, 12.721, 18.255], [-17.193, 14.063, 18.255], [-9.718, 12.051, 18.255], [-11.756, 13.392, 18.255], [-13.795, 14.734, 18.255], [-15.834, 7.356, 18.255], [-10.397, 15.404, 18.255], [-12.436, 8.027, 18.255], [-14.135, 7.691, 20.035], [-16.174, 9.033, 20.035], [-8.698, 7.021, 20.035], [-10.737, 8.362, 20.035], [-12.776, 9.703, 20.035], [-14.815, 11.045, 20.035], [-16.854, 12.386, 20.035], [-9.378, 10.374, 20.035], [-11.417, 11.715, 20.035], [-13.455, 13.057, 20.035], [-15.494, 14.398, 20.035], [-10.057, 13.727, 20.035], [-12.096, 15.069, 20.035]]}, "run_times": ["search of a film's placings with PET-MAD (116 atoms): 119 s on 16 vCPUs (AMD EPYC).", "r²SCAN+rVV10 relaxation of a slab, 5 runs (52 to 116 atoms): 29 to 590 s each on 16 vCPUs (AMD EPYC)."]}